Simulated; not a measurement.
{"formula": "Rb2SnCl6", "space_group": "Fm-3m", "property": "quasiparticle band gap", "method": {"name": "G₀W₀ from r²SCAN, without phonons or spin–orbit coupling, but for the values that name the coupling", "program": "dft", "known_error": "In our tests on 16 semiconductors with heavy atoms, none an oxide, G₀W₀ from r²SCAN missed the measured band gap by 0.2 eV on average without spin–orbit coupling, and by 0.13 with it."}, "notes": ["For the gap with spin–orbit coupling, each band edge is moved as the coupling moves it in r²SCAN.", "Excitons absorb light below this gap: in our calculations on halides by 0.1 eV in a network with a narrow gap, as in PbI₂, and by 0.5 to 2.3 eV where the gap is wide or the complexes are separate, as in NaCl, LiF and Cs₂TiBr₆.", "The DFT code gives the quasiparticle levels, and our own scripts extrapolate them in plane waves and k-points and interpolate them onto a denser mesh of k-points."], "caution": "Some of these results are doubtful; see the notes after them.", "structure": {"cell": {"a": 10.018}, "sites": [["Rb", "8c", 0.25, 0.25, 0.25], ["Sn", "4a", 0, 0, 0], ["Cl", "24e", 0.2438, 0, 0]], "relaxed_in": "r²SCAN+rVV10", "starting_structure": "a measured one from the Crystallography Open Database"}, "values": {"band_gap_eV": 5.37, "gap_type": "direct, or nearly so", "valence_top_at": "Γ", "conduction_bottom_at": "Γ", "least_direct_gap_eV": 5.37, "numerical_error_eV": 0.06, "quasiparticle_weight_at_valence_top": 0.8, "quasiparticle_weight_at_conduction_bottom": 0.84, "gap_between_the_same_states_in_r²SCAN_eV": 2.96, "gap_between_the_same_states_with_bare_exchange_eV": 10.9, "band_gap_with_spin_orbit_eV": 5.35, "least_direct_gap_with_spin_orbit_eV": 5.35}, "measured": ["Measured: optical gap 4.42 eV (powder, diffuse reflectance)."], "ground_state": {"method": "r²SCAN+rVV10", "program": "dft", "energy_above_hull_meV_per_atom": 0, "band_gap_eV": 2.93, "band_gap_with_spin_orbit_eV": 2.91, "magnetic_order": "none"}, "notes_on_the_results": {"notes": ["G₀W₀ starts from r²SCAN without rVV10, whose gap on this structure is 2.96 eV.", "Other k-points, in another valley or along a flat band, lie so near an edge in energy that whether the gap is direct is too close to tell. Taken at face value, the valence band is 0.01 eV lower at X than at Γ.", "On 27 k-points, with the screening and the empty bands cut off at 100 eV, G₀W₀'s gap is an unconverged 5.25 eV. Extrapolating the mesh, from 8 and 27 points, changes that by 0.00 eV. Extrapolating the basis, by runs with harder PAW files and cutoffs of up to 260 eV on a coarser mesh, and by a remainder that is fitted to higher cutoffs in small cells, changes it by +0.12 eV. The numerical error is about ±0.06 eV, mostly from the basis.", "Spin–orbit coupling changes r²SCAN's gap by under 0.02 eV."]}, "run_times": {"this_property": ["G₀W₀@r²SCAN quasiparticle energies with their ground state, 5 runs (9 atoms): from 12 s (2×2×2 k-mesh, 608 bands, 100 eV screening cutoff) to 49 s (3×3×3 k-mesh, 608 bands, 100 eV screening cutoff) on 4 vCPUs (Intel Xeon), summing to 2.6 min.", "G₀W₀@r²SCAN quasiparticle energies with their ground state (9 atoms, 4 k-points, 2,434 bands, 260 eV screening cutoff): 28 s on 16 vCPUs (AMD EPYC).", "r²SCAN+rVV10 single point with band energies (9 atoms, 4×4×4 k-mesh, bands at 3 k-points): 11 s on 4 vCPUs (Intel Xeon).", "r²SCAN single point, 2 runs (9 atoms): 7 s (6×6×6 k-mesh) and 8 s (4×4×4 k-mesh) on 4 vCPUs (AMD EPYC).", "r²SCAN single point with band energies, 2 runs (9 atoms, 4×4×4 k-mesh): 6 s (bands at 2 k-points) and 9 s (bands at 20 k-points) on 4 vCPUs (AMD EPYC).", "r²SCAN+SOC single point with band energies (9 atoms, 4×4×4 k-mesh, with a search for the band edges over many further k-points): 5 s on 16 vCPUs (AMD EPYC).", "Together these used 22 vCPU-minutes."]}}